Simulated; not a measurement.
{"formula": "La2YMgCo", "space_group": "P4/mmm", "property": "relaxed structure and formation energy", "method": {"name": "r²SCAN", "program": "dft", "known_error": "On alloys and other crystals with few anions or none in our tests, it missed measured formation enthalpies by 0.05 eV per atom and volumes by 1.5% on average. Its competing phases and elements may have used any of our builds. Put on one zero, their energies agreed within 0.13 meV per atom in nine of ten, but about one magnetic run in fifty ended in another state."}, "notes": ["A learned potential took the relaxation's first steps, and DFT finished it. No distortion of lower symmetry was looked for, except any that an order of spins or orbitals brings, so the crystal may be unstable against one.", "The hull is built from a list of measured and predicted phases of these elements, in the same method. Most of those were relaxed by a learned potential and then loosely by DFT, which in a few left the potential's cell as it was.", "In our tests the cohesive energies of 22 transition metals missed by 0.4 eV per atom on average, and a compound carries its elements' errors in proportion.", "The states at the Fermi level are averaged over about 0.1 eV.", "Our list of phases has no other structure of this formula, so none was compared.", "r²SCAN puts the magnetic metals Cr, Fe and Co too low in energy beside many of their compounds, so one that has been made can seem unstable, most of all where that element is among its competing phases. In our tests, the formation energies of CoSb, Co₂P, Zr₂Co, HfCo₂, FeGe, FeSi and Cr₃Si lay about 0.1 to 0.2 eV per atom above measured ones, but those of Pt's alloys with Cr or Fe (CrPt₃, FePt, FePt₃ and Fe₃Pt) lay about as far below."], "structure": {"cell": {"a": 5.191, "c": 5.597}, "sites": [["La", "2e", 0, 0.5, 0.5], ["Y", "1a", 0, 0, 0], ["Mg", "1c", 0.5, 0.5, 0], ["Co", "1b", 0, 0, 0.5]], "relaxed_in": "r²SCAN", "before_relaxation": {"source": "a calculated one from the Alexandria database", "space_group": "P4/mmm", "cell": {"a": 5.267, "c": 5.497}, "sites": [["La", "2e", 0, 0.5, 0.5], ["Y", "1a", 0, 0, 0], ["Mg", "1c", 0.5, 0.5, 0], ["Co", "1b", 0, 0, 0.5]]}}, "values": {"formation_energy_eV_per_atom": -0.021, "energy_above_hull_meV_per_atom": 81, "cohesive_energy_eV_per_atom": 3.71, "band_gap_eV": 0.0, "states_at_fermi_level_per_eV_per_atom": 1.4, "unenhanced_sommerfeld_coefficient_mJ_per_K2_per_mol_of_atoms": 3.29, "density_g_per_cm3": 4.95, "volume_Å3_per_atom": 30.16, "magnetic_order": "none", "dimensions_of_bonding": 3, "is_polar": false, "nearest_neighbours_Å": {"La–Co": 2.6, "Y–Co": 2.8, "Y–Mg": 3.67}, "neighbours": {"La": "2 Co at 2.60 Å (180° apart), 4 La at 3.67 Å, 4 Y at 3.82 Å and 4 Mg at 3.82 Å", "Y": "2 Co at 2.80 Å (180° apart), 4 Mg at 3.67 Å and 8 La at 3.82 Å", "Mg": "4 Y at 3.67 Å and 8 La at 3.82 Å [cuboctahedron]", "Co": "4 La at 2.60 Å and 2 Y at 2.80 Å"}, "lowest_mixture_of_other_formulas": [{"formula": "YCo", "space_group": "R-3m", "share_of_atoms": 0.4, "formation_energy_eV_per_atom": -0.116, "structure_is_from": "the Materials Project"}, {"formula": "La4Mg", "space_group": "I4/mmm", "share_of_atoms": 0.333, "formation_energy_eV_per_atom": -0.065, "structure_is_from": "the Materials Project"}, {"formula": "LaMg", "space_group": "Pm-3m", "share_of_atoms": 0.267, "formation_energy_eV_per_atom": -0.125, "structure_is_from": "the Materials Project"}], "energy_above_that_mixture_meV_per_atom": 81}, "notes_on_the_results": {"notes": ["The formation energy is relative to double hcp La, hcp Y (ferromagnetic in r²SCAN, unlike the real metal; the moments lower that metal by about 40 meV per Y atom), hcp Mg and ferromagnetic fcc Co (lower in r²SCAN than its usual form).", "No lower state came from starting with parallel or opposed spins. The relaxation ended with a net 0.11 μB in its cell of 5 atoms, which counts as only a trace, so the final run had no spin."]}, "run_times": {"relaxation_and_ground_state": ["The learned potential PET-OMat, first guess at the structure, which DFT may not use (5 atoms): 12 s on 4 vCPUs (AMD EPYC).", "r²SCAN single point, 10 runs: from 9 s (5 atoms, 288 k-points, light settings) to 34 s (10 atoms, 144 k-points, spin-polarised, light settings) on 4 vCPUs (AMD EPYC), summing to 2.9 min.", "r²SCAN relaxation (5 atoms, 250 k-points, spin-polarised, 5 steps): 39 s on 4 vCPUs (AMD EPYC).", "r²SCAN single point with band energies (5 atoms, 288 k-points, bands at 153 k-points): 14 s on 4 vCPUs (AMD EPYC).", "Together these used 16 vCPU-minutes."]}}